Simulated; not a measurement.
{"material": "amorphous Ga₀.₉Ca₀.₁O₁.₄₅ on GaN", "family": "amorphous insulators on GaN and silicon carbide", "design": {"channel": "GaN", "host": "Ga", "guest": "Ca", "share": 0.1, "nitrogen": 0}, "what": "one periodic stack of amorphous Ga₀.₉Ca₀.₁O₁.₄₅ and GaN(0001), with two interfaces", "formula": "Ca5Ga166H18N120O83", "method": "Quenched from the melt with the learned potential PET-MAD, and partly relaxed in r²SCAN with the channel's inner planes held. The barriers use this stack's line-up, HSE06 edges for the channel, and dielectric-dependent PBE0 edges for the vibrating glass. The channel is two mirrored halves, whose backs are capped with hydrogen and face each other across a gap.", "check_against_measurements": {"summary": "Barriers for holes were compared with 18 photoemission values from three groups, mostly of simple oxides on GaN. A change of insulator within one group's values was 0.63 eV off, against 1.03 eV for predicting no change, but among the metal oxides alone it was hardly better than predicting no change. Barriers for electrons failed the same check (1.6 eV off, no better than no change), and oxynitrides, the interface's own dipole and the other properties are unchecked.", "properties": {"barrier for holes": {"bar": "missed, with an error in a change of 0.63 eV, where 0.5 was allowed and predicting no change gives 1.03", "least_change_taken_as_resolved": "0.65 eV"}}, "failed": {"barrier for electrons": "an error in a change of 1.63 eV, against a bar of 0.50 and 1.60 for predicting no change"}}, "known_limit": "Against 12 measured cases on GaN and SiC, ten of this method's conduction edges were within about 0.8 eV, as often high as low. MgO's was about 3 eV too low, and that of an oxide of Al and Ti 1.5 eV too high. So a change in the barrier for electrons between insulators was no better than predicting none.", "caveats": ["By our own rule, a cell is partly crystallised if its cations' strongest Bragg peak is over half a perfect crystal's. Glassy ones have 0.15 to 0.4 of it, and some lie between.", "The hybrid's gaps of these glasses can miss those of real films by about 2 eV either way. Silica's is 9.9 eV against a measured 8.9 (Afanas'ev and Stesmans, 2000), and MgO's barriers on GaN are 2.3 eV for holes and 0.1 for electrons, against a measured 1.2 and 2.8 (Supardan and colleagues, 2019)."], "against_photoemission": "This very pair wasn't compared. In the check's Ga₂O₃ on GaN, the insulator's conduction edge over the channel's valence edge is 0.38 eV below one group's measured value, and the barrier for holes is within 0.1 eV of one group's measured value. This design may miss by another amount.", "quench_ps": 13.8, "partly_crystallised": false, "strongest_bragg_peak_of_the_cations": 0.195, "barriers_ev": {"electrons": 0.627, "holes": 1.081}, "r2scan_gap_at_one_k_point_ev": 2.162, "largest_force_left_ev_angstrom": 0.084, "structure_from_learned_potential": {"lattice_angstrom": [[9.567, 5.524, 0.0], [-9.567, 5.524, 0.0], [0.0, 0.0, 46.822]], "sites_fractional": [["Ga", 0.0037, 0.503, 0.5979], ["Ga", 0.1722, 0.8393, 0.601], ["Ga", 0.0049, 0.0046, 0.5997], ["Ga", 0.1686, 0.337, 0.5978], ["Ga", 0.3339, 0.6695, 0.5975], ["Ga", 0.3401, 0.172, 0.5993], ["Ga", 0.4967, 0.5021, 0.5989], ["Ga", 0.6647, 0.8279, 0.6019], ["Ga", 0.5016, 0.0001, 0.5979], ["Ga", 0.6709, 0.3324, 0.5991], ["Ga", 0.8341, 0.6654, 0.6006], ["Ga", 0.8397, 0.1665, 0.599], ["N", 0.1683, 0.6725, 0.5854], ["N", 0.3372, 0.0044, 0.5851], ["N", 0.1711, 0.1701, 0.5855], ["N", 0.3314, 0.5031, 0.5837], ["N", 0.5036, 0.8338, 0.5855], ["N", 0.5063, 0.3381, 0.5862], ["N", 0.668, 0.6652, 0.5861], ["N", 0.8331, 0.9954, 0.5866], ["N", 0.6708, 0.1663, 0.5856], ["N", 0.835, 0.5006, 0.5857], ["N", 0.0021, 0.8347, 0.5872], ["N", 0.9998, 0.3345, 0.5846], ["Ga", 0.167, 0.668, 0.5437], ["Ga", 0.3334, 0.0004, 0.5438], ["Ga", 0.1672, 0.1669, 0.5438], ["Ga", 0.333, 0.5003, 0.543], ["Ga", 0.5012, 0.8333, 0.5438], ["Ga", 0.5009, 0.3341, 0.5441], ["Ga", 0.6671, 0.6667, 0.5444], ["Ga", 0.8328, 0.9985, 0.5445], ["Ga", 0.6674, 0.1667, 0.5438], ["Ga", 0.8333, 0.5004, 0.5439], ["Ga", 0.0004, 0.8333, 0.5447], ["Ga", 0.9997, 0.3334, 0.5433], ["N", 0.0, 0.5, 0.5301], ["N", 0.1667, 0.8333, 0.5301], ["N", 0.0, 0.0, 0.5301], ["N", 0.1667, 0.3333, 0.5301], ["N", 0.3333, 0.6667, 0.5301], ["N", 0.3333, 0.1667, 0.5301], ["N", 0.5, 0.5, 0.5301], ["N", 0.6667, 0.8333, 0.5301], ["N", 0.5, 0.0, 0.5301], ["N", 0.6667, 0.3333, 0.5301], ["N", 0.8333, 0.6667, 0.5301], ["N", 0.8333, 0.1667, 0.5301], ["Ga", 0.0, 0.5, 0.4883], ["Ga", 0.1667, 0.8333, 0.4883], ["Ga", 0.0, 0.0, 0.4883], ["Ga", 0.1667, 0.3333, 0.4883], ["Ga", 0.3333, 0.6667, 0.4883], ["Ga", 0.3333, 0.1667, 0.4883], ["Ga", 0.5, 0.5, 0.4883], ["Ga", 0.6667, 0.8333, 0.4883], ["Ga", 0.5, 0.0, 0.4883], ["Ga", 0.6667, 0.3333, 0.4883], ["Ga", 0.8333, 0.6667, 0.4883], ["Ga", 0.8333, 0.1667, 0.4883], ["N", 0.1667, 0.6667, 0.4746], ["N", 0.3333, 1.0, 0.4746], ["N", 0.1667, 0.1667, 0.4746], ["N", 0.3333, 0.5, 0.4746], ["N", 0.5, 0.8333, 0.4746], ["N", 0.5, 0.3333, 0.4746], ["N", 0.6667, 0.6667, 0.4746], ["N", 0.8333, 1.0, 0.4746], ["N", 0.6667, 0.1667, 0.4746], ["N", 0.8333, 0.5, 0.4746], ["N", 0.0, 0.8333, 0.4746], ["N", 1.0, 0.3333, 0.4746], ["Ga", 0.1667, 0.6667, 0.4328], ["Ga", 0.3333, 1.0, 0.4328], ["Ga", 0.1667, 0.1667, 0.4328], ["Ga", 0.3333, 0.5, 0.4328], ["Ga", 0.5, 0.8333, 0.4328], ["Ga", 0.5, 0.3333, 0.4328], ["Ga", 0.6667, 0.6667, 0.4328], ["Ga", 0.8333, 1.0, 0.4328], ["Ga", 0.6667, 0.1667, 0.4328], ["Ga", 0.8333, 0.5, 0.4328], ["Ga", 0.0, 0.8333, 0.4328], ["Ga", 1.0, 0.3333, 0.4328], ["N", 0.0, 0.5, 0.4192], ["N", 0.1667, 0.8333, 0.4192], ["N", 0.0, 0.0, 0.4192], ["N", 0.1667, 0.3333, 0.4192], ["N", 0.3333, 0.6667, 0.4192], ["N", 0.3333, 0.1667, 0.4192], ["N", 0.5, 0.5, 0.4192], ["N", 0.6667, 0.8333, 0.4192], ["N", 0.5, 0.0, 0.4192], ["N", 0.6667, 0.3333, 0.4192], ["N", 0.8333, 0.6667, 0.4192], ["N", 0.8333, 0.1667, 0.4192], ["Ga", 0.0, 0.5, 0.3774], ["Ga", 0.1667, 0.8333, 0.3774], ["Ga", 0.0, 0.0, 0.3774], ["Ga", 0.1667, 0.3333, 0.3774], ["Ga", 0.3333, 0.6667, 0.3774], ["Ga", 0.3333, 0.1667, 0.3774], ["Ga", 0.5, 0.5, 0.3774], ["Ga", 0.6667, 0.8333, 0.3774], ["Ga", 0.5, 0.0, 0.3774], ["Ga", 0.6667, 0.3333, 0.3774], ["Ga", 0.8333, 0.6667, 0.3774], ["Ga", 0.8333, 0.1667, 0.3774], ["N", 0.1667, 0.6667, 0.3637], ["N", 0.3333, 1.0, 0.3637], ["N", 0.1667, 0.1667, 0.3637], ["N", 0.3333, 0.5, 0.3637], ["N", 0.5, 0.8333, 0.3637], ["N", 0.5, 0.3333, 0.3637], ["N", 0.6667, 0.6667, 0.3637], ["N", 0.8333, 1.0, 0.3637], ["N", 0.6667, 0.1667, 0.3637], ["N", 0.8333, 0.5, 0.3637], ["N", 0.0, 0.8333, 0.3637], ["N", 1.0, 0.3333, 0.3637], ["H", 0.3333, 1.0, 0.3419], ["H", 0.1667, 0.1667, 0.3419], ["H", 0.3333, 0.5, 0.3419], ["H", 0.5, 0.8333, 0.3419], ["H", 0.6667, 0.6667, 0.3419], ["H", 0.6667, 0.1667, 0.3419], ["H", 0.8333, 0.5, 0.3419], ["H", 0.0, 0.8333, 0.3419], ["H", 1.0, 0.3333, 0.3419], ["Ga", 0.0075, 0.498, 0.9998], ["Ga", 0.1667, 0.8347, 0.0012], ["Ga", 0.9981, 0.0007, 0.0006], ["Ga", 0.1657, 0.3331, 0.0018], ["Ga", 0.3371, 0.6697, 0.9969], ["Ga", 0.334, 0.1657, 0.0008], ["Ga", 0.5034, 0.5015, 0.9981], ["Ga", 0.6684, 0.8352, 0.9995], ["Ga", 0.4974, 0.9985, 0.0012], ["Ga", 0.6616, 0.3275, 0.0032], ["Ga", 0.8296, 0.6578, 0.9984], ["Ga", 0.828, 0.1665, 0.0005], ["N", 0.1716, 0.6689, 0.0135], ["N", 0.3319, 0.9995, 0.0146], ["N", 0.1662, 0.1653, 0.0143], ["N", 0.3366, 0.5033, 0.0123], ["N", 0.5007, 0.8321, 0.0131], ["N", 0.4959, 0.3349, 0.0146], ["N", 0.6695, 0.6683, 0.0127], ["N", 0.8322, 0.0009, 0.0138], ["N", 0.6629, 0.1621, 0.0154], ["N", 0.836, 0.4955, 0.0135], ["N", 0.995, 0.8299, 0.0125], ["N", 0.9969, 0.3301, 0.0141], ["Ga", 0.1682, 0.6669, 0.0551], ["Ga", 0.3333, 0.0002, 0.056], ["Ga", 0.1667, 0.1664, 0.0557], ["Ga", 0.3349, 0.5015, 0.0546], ["Ga", 0.4998, 0.8325, 0.055], ["Ga", 0.4988, 0.334, 0.0558], ["Ga", 0.6673, 0.6669, 0.0548], ["Ga", 0.8329, 1.0, 0.0554], ["Ga", 0.6664, 0.1657, 0.0563], ["Ga", 0.8345, 0.5, 0.0553], ["Ga", 0.9988, 0.8325, 0.055], ["Ga", 0.9992, 0.333, 0.0557], ["N", 0.0, 0.5, 0.0691], ["N", 0.1667, 0.8333, 0.0691], ["N", 0.0, 0.0, 0.0691], ["N", 0.1667, 0.3333, 0.0691], ["N", 0.3333, 0.6667, 0.0691], ["N", 0.3333, 0.1667, 0.0691], ["N", 0.5, 0.5, 0.0691], ["N", 0.6667, 0.8333, 0.0691], ["N", 0.5, 0.0, 0.0691], ["N", 0.6667, 0.3333, 0.0691], ["N", 0.8333, 0.6667, 0.0691], ["N", 0.8333, 0.1667, 0.0691], ["Ga", 0.0, 0.5, 0.1109], ["Ga", 0.1667, 0.8333, 0.1109], ["Ga", 0.0, 0.0, 0.1109], ["Ga", 0.1667, 0.3333, 0.1109], ["Ga", 0.3333, 0.6667, 0.1109], ["Ga", 0.3333, 0.1667, 0.1109], ["Ga", 0.5, 0.5, 0.1109], ["Ga", 0.6667, 0.8333, 0.1109], ["Ga", 0.5, 0.0, 0.1109], ["Ga", 0.6667, 0.3333, 0.1109], ["Ga", 0.8333, 0.6667, 0.1109], ["Ga", 0.8333, 0.1667, 0.1109], ["N", 0.1667, 0.6667, 0.1246], ["N", 0.3333, 1.0, 0.1246], ["N", 0.1667, 0.1667, 0.1246], ["N", 0.3333, 0.5, 0.1246], ["N", 0.5, 0.8333, 0.1246], ["N", 0.5, 0.3333, 0.1246], ["N", 0.6667, 0.6667, 0.1246], ["N", 0.8333, 1.0, 0.1246], ["N", 0.6667, 0.1667, 0.1246], ["N", 0.8333, 0.5, 0.1246], ["N", 0.0, 0.8333, 0.1246], ["N", 1.0, 0.3333, 0.1246], ["Ga", 0.1667, 0.6667, 0.1664], ["Ga", 0.3333, 1.0, 0.1664], ["Ga", 0.1667, 0.1667, 0.1664], ["Ga", 0.3333, 0.5, 0.1664], ["Ga", 0.5, 0.8333, 0.1664], ["Ga", 0.5, 0.3333, 0.1664], ["Ga", 0.6667, 0.6667, 0.1664], ["Ga", 0.8333, 1.0, 0.1664], ["Ga", 0.6667, 0.1667, 0.1664], ["Ga", 0.8333, 0.5, 0.1664], ["Ga", 0.0, 0.8333, 0.1664], ["Ga", 1.0, 0.3333, 0.1664], ["N", 0.0, 0.5, 0.1801], ["N", 0.1667, 0.8333, 0.1801], ["N", 0.0, 0.0, 0.1801], ["N", 0.1667, 0.3333, 0.1801], ["N", 0.3333, 0.6667, 0.1801], ["N", 0.3333, 0.1667, 0.1801], ["N", 0.5, 0.5, 0.1801], ["N", 0.6667, 0.8333, 0.1801], ["N", 0.5, 0.0, 0.1801], ["N", 0.6667, 0.3333, 0.1801], ["N", 0.8333, 0.6667, 0.1801], ["N", 0.8333, 0.1667, 0.1801], ["Ga", 0.0, 0.5, 0.2219], ["Ga", 0.1667, 0.8333, 0.2219], ["Ga", 0.0, 0.0, 0.2219], ["Ga", 0.1667, 0.3333, 0.2219], ["Ga", 0.3333, 0.6667, 0.2219], ["Ga", 0.3333, 0.1667, 0.2219], ["Ga", 0.5, 0.5, 0.2219], ["Ga", 0.6667, 0.8333, 0.2219], ["Ga", 0.5, 0.0, 0.2219], ["Ga", 0.6667, 0.3333, 0.2219], ["Ga", 0.8333, 0.6667, 0.2219], ["Ga", 0.8333, 0.1667, 0.2219], ["N", 0.1667, 0.6667, 0.2355], ["N", 0.3333, 1.0, 0.2355], ["N", 0.1667, 0.1667, 0.2355], ["N", 0.3333, 0.5, 0.2355], ["N", 0.5, 0.8333, 0.2355], ["N", 0.5, 0.3333, 0.2355], ["N", 0.6667, 0.6667, 0.2355], ["N", 0.8333, 1.0, 0.2355], ["N", 0.6667, 0.1667, 0.2355], ["N", 0.8333, 0.5, 0.2355], ["N", 0.0, 0.8333, 0.2355], ["N", 1.0, 0.3333, 0.2355], ["H", 0.3333, 1.0, 0.2573], ["H", 0.1667, 0.1667, 0.2573], ["H", 0.3333, 0.5, 0.2573], ["H", 0.5, 0.8333, 0.2573], ["H", 0.6667, 0.6667, 0.2573], ["H", 0.6667, 0.1667, 0.2573], ["H", 0.8333, 0.5, 0.2573], ["H", 0.0, 0.8333, 0.2573], ["H", 1.0, 0.3333, 0.2573], ["O", 0.366, 0.0325, 0.7959], ["Ga", 0.0749, 0.2362, 0.8916], ["Ga", 0.942, 0.4129, 0.7109], ["O", 0.0221, 0.3614, 0.6823], ["O", 0.1879, 0.1661, 0.9094], ["O", 0.6896, 0.6422, 0.8638], ["O", 0.9177, 0.0664, 0.6918], ["O", 0.5557, 0.7152, 0.9081], ["O", 0.3958, 0.6905, 0.7401], ["O", 0.6783, 0.8609, 0.9594], ["O", 0.7099, 0.9358, 0.7362], ["O", 0.5562, 0.5176, 0.9599], ["O", 0.8711, 0.4455, 0.8668], ["Ga", 0.0175, 0.661, 0.9481], ["O", 0.2477, 0.7373, 0.7843], ["O", 0.6311, 0.1414, 0.8166], ["Ga", 0.847, 0.6871, 0.7852], ["O", 0.425, 0.9285, 0.854], ["O", 0.3087, 0.4361, 0.9194], ["Ga", 0.6399, 0.4462, 0.7073], ["Ga", 0.5182, 0.8182, 0.9363], ["O", 0.0993, 0.5351, 0.7326], ["O", 0.4908, 0.8098, 0.6843], ["Ca", 0.7747, 0.2621, 0.7775], ["O", 0.6751, 0.9153, 0.855], ["Ga", 0.0109, 0.0618, 0.7956], ["Ga", 0.4763, 0.6561, 0.6586], ["O", 0.825, 0.4711, 0.6932], ["O", 0.2996, 0.8934, 0.908], ["O", 0.3086, 0.5251, 0.6816], ["O", 0.6485, 0.7862, 0.6407], ["Ca", 0.8479, 0.8361, 0.666], ["O", 0.8541, 0.2583, 0.7337], ["Ga", 0.7376, 0.9238, 0.7772], ["O", 0.9492, 0.1973, 0.8596], ["O", 0.8844, 0.6325, 0.8212], ["Ga", 0.1004, 0.6654, 0.7591], ["Ga", 0.1926, 0.0359, 0.657], ["O", 0.3708, 0.2791, 0.8103], ["O", 0.0132, 0.5207, 0.6378], ["Ga", 0.5264, 0.848, 0.7231], ["O", 0.1411, 0.3423, 0.6364], ["O", 0.7606, 0.3494, 0.925], ["O", 0.6788, 0.1604, 0.875], ["Ga", 0.5908, 0.7276, 0.8671], ["O", 0.9915, 0.0308, 0.9612], ["Ga", 0.1786, 0.7294, 0.8904], ["O", 0.6758, 0.5647, 0.7365], ["Ga", 0.5661, 0.958, 0.8287], ["O", 0.3506, 0.1884, 0.6388], ["Ga", 0.1566, 0.5006, 0.6566], ["O", 0.2525, 0.6168, 0.8976], ["Ga", 0.3621, 0.854, 0.6596], ["O", 0.6066, 0.2837, 0.9661], ["O", 0.5173, 0.0014, 0.6376], ["O", 0.7041, 0.3221, 0.639], ["O", 0.8913, 0.0662, 0.9073], ["Ga", 0.02, 0.1961, 0.6616], ["O", 0.2084, 0.2093, 0.6787], ["Ca", 0.1075, 0.0884, 0.7186], ["O", 0.0617, 0.5265, 0.961], ["O", 0.6178, 0.3565, 0.8358], ["Ga", 0.4907, 0.539, 0.924], ["O", 0.0366, 0.3625, 0.9115], ["Ga", 0.1815, 0.8425, 0.7022], ["Ga", 0.2723, 0.5337, 0.8649], ["O", 0.2246, 0.3431, 0.8651], ["O", 0.1364, 0.1298, 0.7642], ["O", 0.2916, 0.1269, 0.9618], ["Ga", 0.2421, 0.2201, 0.8399], ["Ga", 0.3227, 0.9888, 0.9423], ["O", 0.4876, 0.9854, 0.7395], ["Ga", 0.9943, 0.5689, 0.839], ["O", 0.8367, 0.6117, 0.9594], ["O", 0.3936, 0.453, 0.7652], ["O", 0.9198, 0.602, 0.7638], ["O", 0.5064, 0.2641, 0.7138], ["Ga", 0.5051, 0.1063, 0.7095], ["O", 0.8418, 0.1532, 0.639], ["Ga", 0.6399, 0.1628, 0.9412], ["Ga", 0.3825, 0.3487, 0.6629], ["Ga", 0.3442, 0.916, 0.7673], ["O", 0.4771, 0.9933, 0.9618], ["O", 0.074, 0.9114, 0.6881], ["O", 0.6556, 0.5952, 0.7965], ["Ga", 0.0224, 0.3232, 0.8291], ["O", 0.0967, 0.0457, 0.8278], ["Ga", 0.1662, 0.1793, 0.9475], ["Ga", 0.8335, 0.0232, 0.9442], ["O", 0.5687, 0.8617, 0.7957], ["Ca", 0.2342, 0.9456, 0.8366], ["O", 0.4319, 0.64, 0.8449], ["O", 0.2051, 0.7032, 0.6862], ["Ca", 0.3892, 0.6356, 0.7926], ["O", 0.1351, 0.5121, 0.8386], ["O", 0.8644, 0.0988, 0.7898], ["O", 0.0235, 0.0245, 0.6397], ["Ga", 0.695, 0.548, 0.8337], ["O", 0.363, 0.6751, 0.9567], ["O", 0.1376, 0.2899, 0.8072], ["Ga", 0.5689, 0.4649, 0.7664], ["O", 0.116, 0.7383, 0.8558], ["O", 0.5972, 0.3167, 0.7743], ["O", 0.1577, 0.3279, 0.9629], ["Ga", 0.3878, 0.2419, 0.8982], ["Ga", 0.7994, 0.0997, 0.7133], ["O", 0.791, 0.151, 0.9612], ["O", 0.5504, 0.4816, 0.6787], ["Ga", 0.9163, 0.429, 0.9031], ["Ga", 0.7366, 0.2905, 0.845], ["O", 0.3532, 0.9859, 0.6868], ["Ga", 0.2685, 0.6069, 0.7118], ["O", 0.6634, 0.1152, 0.6911], ["O", 0.1588, 0.834, 0.9611], ["O", 0.8915, 0.3699, 0.817], ["Ga", 0.6666, 0.4385, 0.9417], ["O", 0.3409, 0.1592, 0.8634], ["O", 0.01, 0.625, 0.9107], ["O", 0.8378, 0.6489, 0.6403], ["O", 0.2138, 0.8832, 0.6395], ["O", 0.5995, 0.9888, 0.916], ["Ga", 0.8465, 0.4975, 0.6538], ["Ga", 0.4853, 0.0204, 0.8883], ["Ga", 0.2664, 0.2917, 0.7807], ["Ga", 0.194, 0.4931, 0.9352], ["O", 0.4313, 0.493, 0.6353], ["O", 0.3272, 0.6812, 0.6377], ["O", 0.8738, 0.8676, 0.7812], ["O", 0.5432, 0.4136, 0.9098], ["Ga", 0.503, 0.2185, 0.8063], ["Ga", 0.682, 0.148, 0.6523], ["O", 0.1848, 0.8483, 0.7412], ["Ga", 0.78, 0.068, 0.878], ["O", 0.4673, 0.1403, 0.9163]]}, "structure_after_r2scan": {"lattice_angstrom": [[9.567, 5.524, 0.0], [-9.567, 5.524, 0.0], [0.0, 0.0, 46.822]], "sites_fractional": [["Ga", 0.0035, 0.5025, 0.5977], ["Ga", 0.1713, 0.8379, 0.6008], ["Ga", 0.0042, 0.0037, 0.5996], ["Ga", 0.1683, 0.3366, 0.5981], ["Ga", 0.3334, 0.6682, 0.5981], ["Ga", 0.3396, 0.1713, 0.5998], ["Ga", 0.4949, 0.4993, 0.599], ["Ga", 0.6623, 0.8252, 0.6023], ["Ga", 0.5005, 0.9987, 0.598], ["Ga", 0.6707, 0.3319, 0.599], ["Ga", 0.8328, 0.6644, 0.6004], ["Ga", 0.839, 0.1653, 0.599], ["N", 0.1684, 0.6717, 0.5853], ["N", 0.3368, 0.0042, 0.5852], ["N", 0.171, 0.1699, 0.5857], ["N", 0.331, 0.5024, 0.5839], ["N", 0.5026, 0.8327, 0.5857], ["N", 0.5055, 0.3363, 0.5862], ["N", 0.6661, 0.6632, 0.5861], ["N", 0.8317, 0.9939, 0.5868], ["N", 0.6701, 0.1654, 0.5857], ["N", 0.8347, 0.5, 0.5856], ["N", 0.0014, 0.8338, 0.587], ["N", 0.9993, 0.3336, 0.5846], ["Ga", 0.1673, 0.668, 0.5438], ["Ga", 0.3334, 0.0005, 0.5439], ["Ga", 0.1673, 0.1671, 0.544], ["Ga", 0.3328, 0.5004, 0.5431], ["Ga", 0.501, 0.833, 0.544], ["Ga", 0.5007, 0.3338, 0.5441], ["Ga", 0.6668, 0.6665, 0.5445], ["Ga", 0.8325, 0.9982, 0.5446], ["Ga", 0.6673, 0.1666, 0.5439], ["Ga", 0.8334, 0.5004, 0.5439], ["Ga", 0.0003, 0.8332, 0.5447], ["Ga", 0.9998, 0.3333, 0.5434], ["N", 0.0, 0.5, 0.5301], ["N", 0.1667, 0.8333, 0.5301], ["N", 0.0, 0.0, 0.5301], ["N", 0.1667, 0.3333, 0.5301], ["N", 0.3333, 0.6667, 0.5301], ["N", 0.3333, 0.1667, 0.5301], ["N", 0.5, 0.5, 0.5301], ["N", 0.6667, 0.8333, 0.5301], ["N", 0.5, 0.0, 0.5301], ["N", 0.6667, 0.3333, 0.5301], ["N", 0.8333, 0.6667, 0.5301], ["N", 0.8333, 0.1667, 0.5301], ["Ga", 0.0, 0.5, 0.4883], ["Ga", 0.1667, 0.8333, 0.4883], ["Ga", 0.0, 0.0, 0.4883], ["Ga", 0.1667, 0.3333, 0.4883], ["Ga", 0.3333, 0.6667, 0.4883], ["Ga", 0.3333, 0.1667, 0.4883], ["Ga", 0.5, 0.5, 0.4883], ["Ga", 0.6667, 0.8333, 0.4883], ["Ga", 0.5, 0.0, 0.4883], ["Ga", 0.6667, 0.3333, 0.4883], ["Ga", 0.8333, 0.6667, 0.4883], ["Ga", 0.8333, 0.1667, 0.4883], ["N", 0.1667, 0.6667, 0.4746], ["N", 0.3333, 1.0, 0.4746], ["N", 0.1667, 0.1667, 0.4746], ["N", 0.3333, 0.5, 0.4746], ["N", 0.5, 0.8333, 0.4746], ["N", 0.5, 0.3333, 0.4746], ["N", 0.6667, 0.6667, 0.4746], ["N", 0.8333, 1.0, 0.4746], ["N", 0.6667, 0.1667, 0.4746], ["N", 0.8333, 0.5, 0.4746], ["N", 0.0, 0.8333, 0.4746], ["N", 1.0, 0.3333, 0.4746], ["Ga", 0.1667, 0.6667, 0.4328], ["Ga", 0.3333, 1.0, 0.4328], ["Ga", 0.1667, 0.1667, 0.4328], ["Ga", 0.3333, 0.5, 0.4328], ["Ga", 0.5, 0.8333, 0.4328], ["Ga", 0.5, 0.3333, 0.4328], ["Ga", 0.6667, 0.6667, 0.4328], ["Ga", 0.8333, 1.0, 0.4328], ["Ga", 0.6667, 0.1667, 0.4328], ["Ga", 0.8333, 0.5, 0.4328], ["Ga", 0.0, 0.8333, 0.4328], ["Ga", 1.0, 0.3333, 0.4328], ["N", 0.0, 0.5, 0.4192], ["N", 0.1667, 0.8333, 0.4192], ["N", 0.0, 0.0, 0.4192], ["N", 0.1667, 0.3333, 0.4192], ["N", 0.3333, 0.6667, 0.4192], ["N", 0.3333, 0.1667, 0.4192], ["N", 0.5, 0.5, 0.4192], ["N", 0.6667, 0.8333, 0.4192], ["N", 0.5, 0.0, 0.4192], ["N", 0.6667, 0.3333, 0.4192], ["N", 0.8333, 0.6667, 0.4192], ["N", 0.8333, 0.1667, 0.4192], ["Ga", 0.0, 0.5, 0.3774], ["Ga", 0.1667, 0.8333, 0.3774], ["Ga", 0.0, 0.0, 0.3774], ["Ga", 0.1667, 0.3333, 0.3774], ["Ga", 0.3333, 0.6667, 0.3774], ["Ga", 0.3333, 0.1667, 0.3774], ["Ga", 0.5, 0.5, 0.3774], ["Ga", 0.6667, 0.8333, 0.3774], ["Ga", 0.5, 0.0, 0.3774], ["Ga", 0.6667, 0.3333, 0.3774], ["Ga", 0.8333, 0.6667, 0.3774], ["Ga", 0.8333, 0.1667, 0.3774], ["N", 0.1667, 0.6667, 0.3637], ["N", 0.3333, 1.0, 0.3637], ["N", 0.1667, 0.1667, 0.3637], ["N", 0.3333, 0.5, 0.3637], ["N", 0.5, 0.8333, 0.3637], ["N", 0.5, 0.3333, 0.3637], ["N", 0.6667, 0.6667, 0.3637], ["N", 0.8333, 1.0, 0.3637], ["N", 0.6667, 0.1667, 0.3637], ["N", 0.8333, 0.5, 0.3637], ["N", 0.0, 0.8333, 0.3637], ["N", 1.0, 0.3333, 0.3637], ["H", 0.3333, 1.0, 0.3419], ["H", 0.1667, 0.1667, 0.3419], ["H", 0.3333, 0.5, 0.3419], ["H", 0.5, 0.8333, 0.3419], ["H", 0.6667, 0.6667, 0.3419], ["H", 0.6667, 0.1667, 0.3419], ["H", 0.8333, 0.5, 0.3419], ["H", 0.0, 0.8333, 0.3419], ["H", 1.0, 0.3333, 0.3419], ["Ga", 0.0067, 0.4983, 0.9995], ["Ga", 0.1658, 0.8345, 0.0009], ["Ga", 0.9969, 0.001, 0.0005], ["Ga", 0.1658, 0.334, 0.0013], ["Ga", 0.3362, 0.6697, 0.9968], ["Ga", 0.333, 0.1658, 0.0006], ["Ga", 0.5023, 0.5017, 0.998], ["Ga", 0.6672, 0.8353, 0.9992], ["Ga", 0.4963, 0.9987, 0.001], ["Ga", 0.6606, 0.3276, 0.003], ["Ga", 0.8288, 0.658, 0.9984], ["Ga", 0.8269, 0.1667, 0.0002], ["N", 0.1708, 0.669, 0.0134], ["N", 0.3309, 0.9996, 0.0145], ["N", 0.1655, 0.1658, 0.0141], ["N", 0.336, 0.5037, 0.0123], ["N", 0.4998, 0.8325, 0.013], ["N", 0.4951, 0.3351, 0.0145], ["N", 0.6688, 0.6685, 0.0126], ["N", 0.8311, 0.0012, 0.0138], ["N", 0.6621, 0.1623, 0.0153], ["N", 0.8352, 0.4955, 0.0134], ["N", 0.9943, 0.8303, 0.0124], ["N", 0.9967, 0.3303, 0.0138], ["Ga", 0.1681, 0.667, 0.055], ["Ga", 0.3332, 0.0002, 0.0558], ["Ga", 0.1667, 0.1666, 0.0556], ["Ga", 0.3347, 0.5016, 0.0545], ["Ga", 0.4996, 0.8326, 0.0549], ["Ga", 0.4985, 0.3339, 0.0557], ["Ga", 0.6671, 0.667, 0.0547], ["Ga", 0.8327, 0.0001, 0.0553], ["Ga", 0.6662, 0.1657, 0.0562], ["Ga", 0.8344, 0.4999, 0.0552], ["Ga", 0.9987, 0.8326, 0.0549], ["Ga", 0.9991, 0.333, 0.0555], ["N", 0.0, 0.5, 0.0691], ["N", 0.1667, 0.8333, 0.0691], ["N", 0.0, 0.0, 0.0691], ["N", 0.1667, 0.3333, 0.0691], ["N", 0.3333, 0.6667, 0.0691], ["N", 0.3333, 0.1667, 0.0691], ["N", 0.5, 0.5, 0.0691], ["N", 0.6667, 0.8333, 0.0691], ["N", 0.5, 0.0, 0.0691], ["N", 0.6667, 0.3333, 0.0691], ["N", 0.8333, 0.6667, 0.0691], ["N", 0.8333, 0.1667, 0.0691], ["Ga", 0.0, 0.5, 0.1109], ["Ga", 0.1667, 0.8333, 0.1109], ["Ga", 0.0, 0.0, 0.1109], ["Ga", 0.1667, 0.3333, 0.1109], ["Ga", 0.3333, 0.6667, 0.1109], ["Ga", 0.3333, 0.1667, 0.1109], ["Ga", 0.5, 0.5, 0.1109], ["Ga", 0.6667, 0.8333, 0.1109], ["Ga", 0.5, 0.0, 0.1109], ["Ga", 0.6667, 0.3333, 0.1109], ["Ga", 0.8333, 0.6667, 0.1109], ["Ga", 0.8333, 0.1667, 0.1109], ["N", 0.1667, 0.6667, 0.1246], ["N", 0.3333, 1.0, 0.1246], ["N", 0.1667, 0.1667, 0.1246], ["N", 0.3333, 0.5, 0.1246], ["N", 0.5, 0.8333, 0.1246], ["N", 0.5, 0.3333, 0.1246], ["N", 0.6667, 0.6667, 0.1246], ["N", 0.8333, 1.0, 0.1246], ["N", 0.6667, 0.1667, 0.1246], ["N", 0.8333, 0.5, 0.1246], ["N", 0.0, 0.8333, 0.1246], ["N", 1.0, 0.3333, 0.1246], ["Ga", 0.1667, 0.6667, 0.1664], ["Ga", 0.3333, 1.0, 0.1664], ["Ga", 0.1667, 0.1667, 0.1664], ["Ga", 0.3333, 0.5, 0.1664], ["Ga", 0.5, 0.8333, 0.1664], ["Ga", 0.5, 0.3333, 0.1664], ["Ga", 0.6667, 0.6667, 0.1664], ["Ga", 0.8333, 1.0, 0.1664], ["Ga", 0.6667, 0.1667, 0.1664], ["Ga", 0.8333, 0.5, 0.1664], ["Ga", 0.0, 0.8333, 0.1664], ["Ga", 1.0, 0.3333, 0.1664], ["N", 0.0, 0.5, 0.1801], ["N", 0.1667, 0.8333, 0.1801], ["N", 0.0, 0.0, 0.1801], ["N", 0.1667, 0.3333, 0.1801], ["N", 0.3333, 0.6667, 0.1801], ["N", 0.3333, 0.1667, 0.1801], ["N", 0.5, 0.5, 0.1801], ["N", 0.6667, 0.8333, 0.1801], ["N", 0.5, 0.0, 0.1801], ["N", 0.6667, 0.3333, 0.1801], ["N", 0.8333, 0.6667, 0.1801], ["N", 0.8333, 0.1667, 0.1801], ["Ga", 0.0, 0.5, 0.2219], ["Ga", 0.1667, 0.8333, 0.2219], ["Ga", 0.0, 0.0, 0.2219], ["Ga", 0.1667, 0.3333, 0.2219], ["Ga", 0.3333, 0.6667, 0.2219], ["Ga", 0.3333, 0.1667, 0.2219], ["Ga", 0.5, 0.5, 0.2219], ["Ga", 0.6667, 0.8333, 0.2219], ["Ga", 0.5, 0.0, 0.2219], ["Ga", 0.6667, 0.3333, 0.2219], ["Ga", 0.8333, 0.6667, 0.2219], ["Ga", 0.8333, 0.1667, 0.2219], ["N", 0.1667, 0.6667, 0.2355], ["N", 0.3333, 1.0, 0.2355], ["N", 0.1667, 0.1667, 0.2355], ["N", 0.3333, 0.5, 0.2355], ["N", 0.5, 0.8333, 0.2355], ["N", 0.5, 0.3333, 0.2355], ["N", 0.6667, 0.6667, 0.2355], ["N", 0.8333, 1.0, 0.2355], ["N", 0.6667, 0.1667, 0.2355], ["N", 0.8333, 0.5, 0.2355], ["N", 0.0, 0.8333, 0.2355], ["N", 1.0, 0.3333, 0.2355], ["H", 0.3333, 1.0, 0.2573], ["H", 0.1667, 0.1667, 0.2573], ["H", 0.3333, 0.5, 0.2573], ["H", 0.5, 0.8333, 0.2573], ["H", 0.6667, 0.6667, 0.2573], ["H", 0.6667, 0.1667, 0.2573], ["H", 0.8333, 0.5, 0.2573], ["H", 0.0, 0.8333, 0.2573], ["H", 1.0, 0.3333, 0.2573], ["O", 0.3604, 0.0348, 0.7952], ["Ga", 0.0687, 0.2344, 0.8911], ["Ga", 0.9382, 0.4157, 0.7107], ["O", 0.0158, 0.3632, 0.6818], ["O", 0.1844, 0.1674, 0.9091], ["O", 0.6834, 0.6407, 0.8638], ["O", 0.9138, 0.068, 0.6919], ["O", 0.5543, 0.7169, 0.9079], ["O", 0.3895, 0.6991, 0.7407], ["O", 0.6755, 0.8611, 0.9593], ["O", 0.7037, 0.9397, 0.7364], ["O", 0.5523, 0.5163, 0.9596], ["O", 0.8655, 0.4452, 0.8665], ["Ga", 0.0148, 0.6601, 0.9479], ["O", 0.2413, 0.7415, 0.7846], ["O", 0.626, 0.142, 0.8158], ["Ga", 0.8434, 0.6901, 0.7853], ["O", 0.4197, 0.9297, 0.8535], ["O", 0.3086, 0.4413, 0.917], ["Ga", 0.6393, 0.4592, 0.7058], ["Ga", 0.5157, 0.8183, 0.9359], ["O", 0.0948, 0.5372, 0.7326], ["O", 0.4893, 0.8061, 0.6845], ["Ca", 0.7707, 0.2632, 0.7773], ["O", 0.6699, 0.9153, 0.8547], ["Ga", 0.0065, 0.0664, 0.7951], ["Ga", 0.4829, 0.6413, 0.6616], ["O", 0.8223, 0.4776, 0.6929], ["O", 0.294, 0.895, 0.9074], ["O", 0.3018, 0.5212, 0.6825], ["O", 0.6454, 0.7795, 0.6409], ["Ca", 0.8472, 0.8377, 0.6656], ["O", 0.849, 0.2612, 0.7333], ["Ga", 0.7313, 0.9244, 0.7772], ["O", 0.9426, 0.1966, 0.8592], ["O", 0.8811, 0.6349, 0.8212], ["Ga", 0.0959, 0.6682, 0.7589], ["Ga", 0.1904, 0.0321, 0.6568], ["O", 0.3671, 0.2828, 0.8098], ["O", 0.013, 0.5224, 0.6375], ["Ga", 0.5211, 0.854, 0.7228], ["O", 0.1381, 0.3432, 0.6366], ["O", 0.7568, 0.3478, 0.9245], ["O", 0.6725, 0.1597, 0.8742], ["Ga", 0.5863, 0.7281, 0.8669], ["O", 0.9884, 0.0327, 0.9612], ["Ga", 0.1724, 0.7307, 0.8902], ["O", 0.6718, 0.5665, 0.7365], ["Ga", 0.5617, 0.9596, 0.8285], ["O", 0.3493, 0.1859, 0.6395], ["Ga", 0.1575, 0.5039, 0.6567], ["O", 0.2476, 0.6199, 0.8978], ["Ga", 0.363, 0.8483, 0.6595], ["O", 0.6046, 0.2836, 0.966], ["O", 0.5164, 0.9994, 0.6376], ["O", 0.7036, 0.3229, 0.6389], ["O", 0.8865, 0.066, 0.9069], ["Ga", 0.0191, 0.1996, 0.6622], ["O", 0.204, 0.2085, 0.6791], ["Ca", 0.0989, 0.0828, 0.7186], ["O", 0.0602, 0.5265, 0.9608], ["O", 0.6151, 0.358, 0.8342], ["Ga", 0.4899, 0.5402, 0.9236], ["O", 0.0341, 0.3634, 0.911], ["Ga", 0.179, 0.8413, 0.7015], ["Ga", 0.2682, 0.5329, 0.8657], ["O", 0.2163, 0.3408, 0.8642], ["O", 0.1327, 0.132, 0.7637], ["O", 0.2882, 0.1257, 0.9616], ["Ga", 0.24, 0.2202, 0.8397], ["Ga", 0.3197, 0.9886, 0.942], ["O", 0.4832, 0.9953, 0.7383], ["Ga", 0.9896, 0.5688, 0.8387], ["O", 0.8341, 0.6105, 0.9595], ["O", 0.3888, 0.4567, 0.7648], ["O", 0.9157, 0.6063, 0.7634], ["O", 0.5027, 0.2735, 0.703], ["Ga", 0.5012, 0.1128, 0.7075], ["O", 0.8401, 0.1524, 0.639], ["Ga", 0.6366, 0.1624, 0.9408], ["Ga", 0.381, 0.3444, 0.6645], ["Ga", 0.3401, 0.9185, 0.7666], ["O", 0.4739, 0.9933, 0.9616], ["O", 0.071, 0.9096, 0.6875], ["O", 0.652, 0.5956, 0.7963], ["Ga", 0.0189, 0.325, 0.8292], ["O", 0.0941, 0.0484, 0.8269], ["Ga", 0.1628, 0.1775, 0.9473], ["Ga", 0.83, 0.0226, 0.9439], ["O", 0.562, 0.862, 0.7955], ["Ca", 0.2283, 0.944, 0.8356], ["O", 0.4261, 0.6397, 0.8452], ["O", 0.2029, 0.7018, 0.686], ["Ca", 0.3804, 0.6374, 0.793], ["O", 0.1309, 0.5126, 0.8393], ["O", 0.8574, 0.0998, 0.7895], ["O", 0.0231, 0.0234, 0.6394], ["Ga", 0.6915, 0.5493, 0.8335], ["O", 0.3611, 0.6748, 0.9565], ["O", 0.1293, 0.292, 0.8058], ["Ga", 0.5631, 0.467, 0.7663], ["O", 0.1106, 0.7388, 0.8555], ["O", 0.5852, 0.3127, 0.7718], ["O", 0.1641, 0.3318, 0.9623], ["Ga", 0.3846, 0.243, 0.8981], ["Ga", 0.7955, 0.1019, 0.7133], ["O", 0.7882, 0.1507, 0.9609], ["O", 0.5416, 0.5096, 0.6807], ["Ga", 0.9125, 0.4291, 0.9027], ["Ga", 0.7318, 0.2906, 0.8444], ["O", 0.3499, 0.9829, 0.6861], ["Ga", 0.2654, 0.6068, 0.7122], ["O", 0.6605, 0.1174, 0.6908], ["O", 0.1567, 0.8329, 0.9609], ["O", 0.8879, 0.3714, 0.8167], ["Ga", 0.6639, 0.4375, 0.9415], ["O", 0.3383, 0.1601, 0.8633], ["O", 0.004, 0.6249, 0.9104], ["O", 0.8338, 0.6469, 0.64], ["O", 0.2116, 0.88, 0.6392], ["O", 0.5952, 0.9891, 0.9154], ["Ga", 0.8476, 0.4983, 0.6535], ["Ga", 0.4799, 0.0214, 0.8878], ["Ga", 0.2612, 0.2947, 0.7803], ["Ga", 0.1935, 0.4948, 0.9344], ["O", 0.4268, 0.4813, 0.6354], ["O", 0.3255, 0.6767, 0.638], ["O", 0.8689, 0.87, 0.781], ["O", 0.5414, 0.4137, 0.9096], ["Ga", 0.4978, 0.2195, 0.8051], ["Ga", 0.6804, 0.1482, 0.652], ["O", 0.1816, 0.85, 0.7405], ["Ga", 0.7743, 0.0679, 0.8777], ["O", 0.4637, 0.1411, 0.9161]]}, "definitions": "The barrier for holes is the channel's valence edge less the insulator's, and that for electrons is the insulator's conduction edge less the channel's. By our own rule, the glass's valence edge passes over one filled level for every 20 anions, which in oxides usually puts it 0.2 to 0.7 eV under the highest, and with nitrogen can put it further. Its conduction edge passes over up to as many empty levels that are spread over fewer than ten atoms.", "run_times": ["r²SCAN and HSE06 on the channel's crystal (4 atoms): 11 s on 16 vCPUs (Intel Xeon).", "melt, quench and vibrations of the glass with PET-MAD, 6 runs (120 atoms): 2,187 to 2,687 s each on 4 vCPUs (AMD EPYC).", "r²SCAN relaxation of the glass in the DFT code, 6 runs (120 atoms): 238 to 759 s each on 16 vCPUs (AMD EPYC, Intel Xeon).", "levels of the glass in the DFT code, once with HSE06 and twice with dielectric-dependent PBE0, 6 runs (120 atoms): 521 to 837 s each on 16 vCPUs (AMD EPYC, Intel Xeon).", "melt and quench of the insulator on the channel with PET-MAD, 10 runs (302 atoms): 956 to 1,864 s each on 16 vCPUs (AMD EPYC, Intel Xeon).", "r²SCAN relaxation of the stack in the DFT code, 10 runs (392 atoms): 348 to 717 s each on 16 vCPUs (AMD EPYC, Intel Xeon)."]}